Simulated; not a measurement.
{"formula": "HfI4", "space_group": "C2/c", "property": "point defect", "of": {"defect": "interstitial I"}, "method": {"name": "r²SCAN+rVV10 supercell at one k-point, searched from several starting structures in PBEsol, corrected for its size, and set against HSE06's band edges", "program": "VASP 6.6.1, with our DFT code for the band edges and the permittivity, and pydefect 0.10.1 for the correction"}, "notes": ["Charges from +3 to −1 were calculated, in a supercell of 60 atoms whose images lie 11.8 Å apart. There, at one mean-value k-point, away from Γ, VASP relaxed 19 defect structures with PBEsol, and then, with r²SCAN+rVV10, the best at each charge that the defect held. A relaxation stops, often at its first step in the second functional, once it is predicted to gain under 4 meV more in the first or 8 meV in the second, and that gain is counted. One that runs out of steps may have up to 50 meV left. The size correction (after Kumagai and Oba) uses a static permittivity of 5.5 to 9.0 by axis.", "I₂ is taken as no richer than at 1000 K and 1 bar, and all else is at 0 K.", "The remaining notes are on the crystal's structure and ground state.", "The gap of a halide in r²SCAN+rVV10 is typically 25 to 35% too narrow, by our tests.", "With spin–orbit coupling a gap in r²SCAN+rVV10 is usually too narrow, so it needn't be nearer the real one than the gap without."], "caution": "Some of these results are doubtful; see the notes after them.", "structure": {"cell": {"a": 11.801, "b": 11.813, "c": 12.918, "beta": 116.36}, "sites": [["Hf", "8f", 0.0772, 0.1385, 0.1248], ["I", "8f", 0.0535, 0.3658, 0.115], ["I", "8f", 0.0633, 0.1161, 0.6201], ["I", "8f", 0.1742, 0.1172, 0.37], ["I", "8f", 0.1898, 0.3759, 0.8645]], "relaxed_in": "r²SCAN+rVV10", "starting_structure": "a measured one from the Crystallography Open Database"}, "values": {"host_band_gap_eV": 2.86, "stable_charges": [1, -1], "transition_levels": [{"charges": "+1/-1", "above_valence_band_eV": 1.49, "below_conduction_band_eV": 1.37}], "formation_energy_with_fermi_level_at_valence_band_top_eV": {"+3": 1.68, "+1": 1.33, "0": 2.96, "-1": 4.32}, "formation_energy_with_fermi_level_in_mid_gap_eV": 2.76, "growth_for_these_energies": {"favours_the_defect": "most", "chemical_potentials_from_elements_at_0_K_eV": {"I": -1.06}, "in_equilibrium_with": ["I₂ gas at 1000 K and 1 bar"]}, "opposite_growth": {"chemical_potentials_from_elements_at_0_K_eV": {"I": -1.12}, "in_equilibrium_with": ["solid HfI₃"], "adds_to_formation_energy_eV": 0.06}, "capture_of_a_carrier": {"charge_before": 0, "captures": "electron", "zero_phonon_line_eV": 1.51, "relaxation_energy_eV": 0.44, "mean_phonon_energy_meV": 16, "huang_rhys_factor": 27.5, "classical_barrier_to_nonradiative_capture_eV": 0.66, "emission_peak_if_radiative_eV": 1.07, "emission_width_at_300_K_eV": 0.36}}, "ground_state": {"method": "r²SCAN+rVV10", "program": "our DFT code", "energy_above_hull_meV_per_atom": 0, "magnetic_order": "none"}, "notes_on_the_results": {"notes": ["Aligned by the mean electrostatic potential, HSE06's valence-band top lies 0.31 eV below r²SCAN+rVV10's, and its conduction-band bottom 0.24 eV above r²SCAN+rVV10's, whose gap is 2.31 eV with the supercell's settings. These values leave out spin–orbit coupling, which narrows the ground state's gap by 0.28 eV. Unless it is said below, a deep level stays put while those edges move, so its depth changes by that edge's shift.", "The level (+1/−1) takes more than one electron at once (negative U), and there the charge 0 lies 0.14 eV higher.", "At a charge of −1, it has 2 Hf at 2.90 Å and 4 I at 3.30 to 3.53 Å, and 2 I atoms have moved 1.2 Å away from it. At a charge of +1, it has 2 I at 2.86 Å, and 2 I atoms have moved 0.7 to 0.9 Å away from it.", "At a charge of +3 it or the atoms near it can rearrange, but the best such structure that was found misses being stable by 0.34 eV where it comes nearest: it has 3 I at 2.91 to 3.09 Å, and 3 I atoms have moved 0.7 Å away from it.", "From its element at 0 K, whatever else that would form, it costs 1.06 eV less.", "At a charge of 0 the defect can capture an electron from the conduction-band bottom, which frees 1.51 eV. The atoms then move, by 5.1 amu^½ Å in mass-weighted distance, and give 0.44 eV to phonons, so the emission peaks at 1.07 eV. Of that relaxation, 0.08 eV is the correction for the cell's size, mostly for the ions' polarisation beyond it. The motion and its forces are only those within the cell. By the forces that set off that motion, the phonons' mean energy is 16 meV, and so the Huang–Rhys factor is 27. That makes the band 0.20 eV wide at half its height in the cold, and 0.36 eV at 300 K. The two states' parabolas cross 0.66 eV up, which is the classical barrier to capture without light. Any error in HSE06's gap passes into these energies. This capture is at the level (0/−1), 1.35 eV above the valence-band top and 1.51 eV below the conduction-band bottom. That isn't among the levels above, since the state at a charge of 0 misses being stable by 0.14 eV where it comes nearest. In that state, with one unpaired electron and 72% of the atoms' spin on three I, it has 2 Hf at 3.05 Å and 4 I at 3.16 to 3.60 Å, and 2 I atoms have moved 1.0 Å away from it. Stiff modes rule the phonons' mean energy, so the Huang–Rhys factor is a lower bound. In our tests in GaN, this method's emission peaks were 0.15 to 0.9 eV too low.", "At a charge of −1 at least one starting structure didn't settle, or rearranged the whole cell, and is left out.", "These numbers aren't settled, and are only for information. With the Fermi level at the valence-band top, the formation energy came out at 1.57 eV at a charge of +2.", "The size correction reaches 1.8 eV, so the energy at a charge of +3 is less sure. Each charge's spin was chosen at a k-point that splits degenerate levels, and in PBEsol unless another came close there, so a higher one may be the true one. Only its likeliest places were calculated, so a lower one may have been missed. Only the nearest neighbours are listed, so longer bonds may be left out. HSE06 often makes so wide a gap too narrow, by a few tenths of an eV or, in the widest, by over 2 eV, so levels may lie further from one edge or both than is given, and one just inside the true gap may be missed. The edges' error also passes into the formation energies of charged states, and of those with a shallow or localised carrier.", "The remaining notes are on the crystal's structure and ground state.", "The ground state's band edges weren't searched for again with spin–orbit coupling, so its gap with that may be too wide."], "on_the_method": {"known_error": "This sort of defect wasn't checked systematically, but donors' levels deeper than 0.1 eV were 0.4 eV from measured ones on average, and anion vacancies' 0.6 eV; formation energies were 0.5 eV off for Schottky and Frenkel pairs, nearly all in halides, and a like calculation of neutral oxygen vacancies was 0.8 eV off."}}, "run_times": {"this_property": ["Our DFT code, r²SCAN single point (20 atoms, 12 k-points): 16 s on 4 vCPUs (AMD EPYC).", "Our DFT code, r²SCAN single point (20 atoms, 75 k-points): 20 s on 16 vCPUs (AMD EPYC).", "Our DFT code, r²SCAN single point with band energies, 2 runs (20 atoms): 16 s (30 k-points, bands at 4 k-points) and 37 s (12 k-points, bands at 42 k-points) on 16 vCPUs.", "Our DFT code, r²SCAN single point with band energies (20 atoms, 12 k-points, bands at 5 k-points): 25 s on 4 vCPUs (AMD EPYC).", "Our DFT code, HSE06 single point with band energies (20 atoms, 12 k-points, bands at 1 k-point): 6.4 min on 32 vCPUs (Intel Xeon).", "Our DFT code, r²SCAN DFPT Γ-point phonons, permittivity and Born charges with their ground state (20 atoms, 24 k-points, further k-points of its own for the field's response): 4.4 min on 16 vCPUs (Intel Xeon).", "pydefect, finite-size charge corrections, 23 runs: 2 to 4 s each on 4 vCPUs, summing to 59 s.", "Its runs, timed or not, include those on the perfect crystal, and any on an element, but not those behind its hull of competing phases."]}}